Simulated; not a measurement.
{"formula": "C4H6CaN6O8P2", "space_group": "P2_1/c", "property": "one free layer's structure and bands, and the energy to peel it off the crystal", "method": {"name": "r²SCAN+rVV10, with HSE06 for the gap that is marked so", "program": "dft", "known_error": "In our tests its exfoliation energies lay within the wide scatter of measurements for three crystals and 35% under the one measurement for a fourth, the gaps of 11 monolayers were on average a fifth narrower than tunnelling spectra give on a substrate (which itself narrows them), and the ionisation energies of three dichalcogenides were within 0.15 eV of the usual values on a substrate, so that with the narrow gaps their affinities came out 0.4 to 0.6 eV too large, while wide-gap BN's ionisation energy was 1.5 eV too small. Those tests were all without HSE06."}, "notes": ["Energies are for each Å² that the layer has in the crystal.", "The layers touch through hydrogen atoms and may be held by hydrogen bonds, which hold none of the crystals in our tests.", "The layer's values leave out spin–orbit coupling.", "The shortest contact between the crystal's layers is O–H.", "The layer was relaxed with about 14 Å of vacuum between its images, keeping its symmetry, and wasn't tested for distortions or unstable vibrations. Its cell is converged to about 0.3% by its stress, with any steps made between relaxations in fixed cells.", "The space group and the ground state are the bulk crystal's, as are the sizes of the errors in the later notes, though their warnings about the method hold for the layer too.", "The remaining notes are on the crystal's structure and ground state.", "The gap in r²SCAN+rVV10 is typically 20 to 30% too narrow, by our tests."], "caution": "Some of these results are doubtful; see the notes after them.", "structure": {"free_layer": {"layer_group_in_its_standard_setting": "p2_1/b11", "cell": {"a": 5.063, "b": 13.708, "gamma": 90.0}, "columns": ["element", "x", "y", "height_Å"], "atoms": [["Ca", 0.0, 0.0, 0.0], ["Ca", 0.5, 0.5, 0.0], ["C", 0.6445, 0.6844, -3.335], ["C", 0.8555, 0.1844, -3.335], ["C", 0.6657, 0.3255, -2.064], ["C", 0.8343, 0.8255, -2.064], ["C", 0.1657, 0.1745, 2.064], ["C", 0.3343, 0.6745, 2.064], ["C", 0.1445, 0.8156, 3.335], ["C", 0.3555, 0.3156, 3.335], ["P", 0.5076, 0.1442, -1.329], ["P", 0.9924, 0.6442, -1.329], ["P", 0.0076, 0.3558, 1.329], ["P", 0.4924, 0.8558, 1.329], ["O", 0.0112, 0.1608, -4.188], ["O", 0.4888, 0.6608, -4.188], ["O", 0.6657, 0.4154, -1.914], ["O", 0.8343, 0.9154, -1.914], ["O", 0.237, 0.1023, -1.36], ["O", 0.263, 0.6023, -1.36], ["O", 0.6716, 0.1166, -0.129], ["O", 0.8284, 0.6166, -0.129], ["O", 0.1716, 0.3834, 0.129], ["O", 0.3284, 0.8834, 0.129], ["O", 0.737, 0.3977, 1.36], ["O", 0.763, 0.8977, 1.36], ["O", 0.1657, 0.0846, 1.914], ["O", 0.3343, 0.5846, 1.914], ["O", 0.5112, 0.3392, 4.188], ["O", 0.9888, 0.8392, 4.188], ["N", 0.6553, 0.7818, -2.893], ["N", 0.8447, 0.2818, -2.893], ["N", 0.6757, 0.1228, -2.745], ["N", 0.8243, 0.6228, -2.745], ["N", 0.0096, 0.7665, -1.439], ["N", 0.4904, 0.2665, -1.439], ["N", 0.5096, 0.7335, 1.439], ["N", 0.9904, 0.2335, 1.439], ["N", 0.1757, 0.3772, 2.745], ["N", 0.3243, 0.8772, 2.745], ["N", 0.1553, 0.7182, 2.893], ["N", 0.3447, 0.2182, 2.893], ["H", 0.5272, 0.8267, -3.361], ["H", 0.9728, 0.3267, -3.361], ["H", 0.7025, 0.0521, -3.013], ["H", 0.7975, 0.5521, -3.013], ["H", 0.1453, 0.8027, -0.848], ["H", 0.3547, 0.3027, -0.848], ["H", 0.6453, 0.6973, 0.848], ["H", 0.8547, 0.1973, 0.848], ["H", 0.2025, 0.4479, 3.013], ["H", 0.2975, 0.9479, 3.013], ["H", 0.0272, 0.6733, 3.361], ["H", 0.4728, 0.1733, 3.361]], "relaxed_in": "r²SCAN+rVV10"}, "bulk_crystal": {"cell": {"a": 9.984, "b": 5.206, "c": 13.779, "beta": 122.67}, "sites": [["Ca", "2a", 0, 0, 0], ["C", "4e", 0.2406, 0.1253, 0.9175], ["C", "4e", 0.4093, 0.2072, 0.3502], ["P", "4e", 0.165, -0.0168, 0.706], ["O", "4e", 0.0338, 0.1635, 0.626], ["O", "4e", 0.1665, 0.7782, 0.1639], ["O", "4e", 0.2196, 0.1298, -0.002], ["O", "4e", 0.476, 0.5681, 0.1237], ["N", "4e", 0.1678, 0.5435, 0.3292], ["N", "4e", 0.3441, 0.1249, 0.761], ["N", "4e", 0.3439, 0.2016, 0.4168], ["H", "4e", 0.0948, 0.6733, 0.3353], ["H", "4e", 0.4002, 0.1027, 0.7176], ["H", "4e", 0.3951, 0.0831, 0.4882]], "relaxed_in": "r²SCAN+rVV10", "starting_structure": "a calculated one from the Materials Cloud three-dimensional crystals database, as copied in the data set Massive Atomic Diversity"}}, "values": {"exfoliation_energy_meV_per_Å2": 32.6, "exfoliation_energy_meV_per_atom": 43, "exfoliation_energy_without_relaxing_the_layer_meV_per_Å2": 42.4, "layer_band_gap_eV": 5.39, "layer_gap_is_direct": null, "layer_least_direct_gap_eV": 5.42, "layer_least_direct_gap_at": "S", "layer_band_gap_hse06_eV": 6.62, "layer_ionisation_energy_eV": 7.73, "layer_electron_affinity_eV": 2.33, "layer_magnetic_order": "none", "layer_thickness_between_outermost_nuclei_Å": 8.38, "layer_strain_when_freed_percent": {"least": -2.7, "greatest": -0.5}, "layer_spacing_in_the_crystal_Å": 8.4, "shortest_contact_between_layers_Å": 1.77}, "ground_state": {"method": "r²SCAN+rVV10", "program": "dft", "energy_above_hull_meV_per_atom": 66, "magnetic_order": "none"}, "notes_on_the_results": {"notes": ["The layer changes its shape when it's freed, with atoms moving by up to 0.6 Å.", "The layer's gap comes out indirect, with its valence top at Γ and its conduction bottom at S, but by under 0.1 eV, too little for the method to settle.", "In HSE06, by the DFT code, at the same positions and without spin–orbit coupling, the layer's gap is 6.62 eV, direct or nearly so. The crystal's gap in HSE06 is 6.59 eV."]}, "run_times": {"this_property": ["r²SCAN+rVV10 single point, 17 runs (54 atoms): from 12 s to 22 s (both of those: 40 k-points) on 16 vCPUs (AMD EPYC), summing to 4.9 min.", "r²SCAN+rVV10 relaxation in a fixed cell, 9 runs (54 atoms): from 27 s (40 k-points, 10 steps) to 50 s (40 k-points, 11 steps) on 16 vCPUs (AMD EPYC), summing to 5.7 min.", "r²SCAN+rVV10 single point with band energies, 2 runs (54 atoms, 10 k-points, cell with vacuum): 47 s (bands at 31 k-points) and 59 s (bands at 45 k-points) on 16 vCPUs (AMD EPYC).", "HSE06 single point with band energies (54 atoms, 4 k-points, bands at 2 k-points, cell with vacuum): 51 s on 32 vCPUs (AMD EPYC).", "HSE06 single point with band energies (54 atoms, 12 k-points, bands at 2 k-points): 27 s on 16 vCPUs (AMD EPYC).", "Together these used 3.9 vCPU-hours."]}}